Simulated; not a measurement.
{"formula": "Rb2UCl5", "space_group": "Pnma", "property": "magnetic ground state among collinear orders", "method": {"name": "r²SCAN+U (U = 1 eV on uranium)", "program": "dft", "known_error": "On oxides and halides of Ce and uranium we have tested it on only two measured magnets, which are too few to give its error."}, "notes": ["The moments are spins alone, and a site's is that within a sphere whose radius is about 0.4 of its atom's shortest bond.", "The values with spin–orbit coupling rest on a further run, with no atom moved and the spins started along c. All the others leave it out.", "The moments on uranium are the spins alone, without the orbital moment, which opposes the spin and is usually as large or larger. The real moments on uranium, and their order, may be quite different, or they may vanish.", "In our tests on UO₂, CeO₂ and CeF₃, the gap in r²SCAN+U was about 1 to 3 eV too narrow (against the measured gaps in Chen and Kaltsoyannis, J. Phys. Chem. C 126, 11426, 2022; Lukens et al., Chemical Science, 2023; and Itoh et al., Journal of Luminescence, 2009).", "With spin–orbit coupling a gap in r²SCAN+U is usually too narrow, so it needn't be nearer the real one than the gap without."], "caution": "Some of these results are doubtful; see the notes after them.", "values": {"magnetic_order": "ferromagnetic", "kind_of_order_is_decided_in_this_method": false, "net_moment_μB_per_formula_unit": 3.0, "magnetisation_T": 0.14, "site_moments_μB": {"U": 2.73}, "with_spin_orbit": {"sizes_of_spin_moments_μB": {"U": 2.62}, "net_spin_moment_μB_per_formula_unit": 2.9}, "without_it_on_the_same_k_points": {"sizes_of_spin_moments_μB": {"U": 2.73}, "net_spin_moment_μB_per_formula_unit": 3.0}, "list_of_orders": [{"order": "spins opposed in none of the U–U pairs at 4.65 Å and half at 7.24 Å", "energy_meV_per_magnetic_atom": -0.1}, {"order": "spins opposed in none of the U–U pairs at 4.65 Å and all at 7.24 Å", "energy_meV_per_magnetic_atom": -0.1}, {"order": "parallel spins", "energy_meV_per_magnetic_atom": 0}, {"order": "spins opposed in half of the U–U pairs at 4.65 Å and none at 7.24 Å", "energy_meV_per_magnetic_atom": 0.5}, {"order": "spins opposed in all of the U–U pairs at 4.65 Å and half at 7.24 Å", "energy_meV_per_magnetic_atom": 1.3}]}, "structure": {"cell": {"a": 13.232, "b": 9.002, "c": 8.231}, "sites": [["Rb", "8d", 0.1711, 0.0058, 0.0532], ["U", "4c", 0.0039, 0.25, 0.5714], ["Cl", "4c", 0.0089, 0.25, 0.9142], ["Cl", "4c", 0.1781, 0.25, 0.3779], ["Cl", "4c", 0.2991, 0.25, 0.8399], ["Cl", "8d", 0.0763, 0.5419, 0.6614]], "relaxed_in": "r²SCAN+U (U = 1 eV on uranium)", "starting_structure": "a calculated one from the Materials Project"}, "ground_state": {"method": "r²SCAN+U", "program": "dft", "energy_above_hull_meV_per_atom": 0}, "notes_on_the_results": {"notes": ["By their coarse meshes of k-points, the list's energies can be several meV off.", "The magnetic order is undecided, since the lowest states are too close to rank with confidence. One of them has opposed spins and no net moment, and the values are for another.", "This is the lowest state found from ten collinear starts. The list's distances and energies, per U, are from rougher runs with fewer k-points, on the structure relaxed from parallel spins. The differences below zero are too small for those runs to tell, and weren't followed up. In the rougher runs, an opposed order at +1.3 meV per U has a gap in r²SCAN+U that is 0.14 eV wider than parallel spins'. The list leaves out further states, from +0.6 up.", "The electrons with a U may settle in several states, and this is the lowest that a search found in this cell.", "The ground state's band edges weren't searched for again with spin–orbit coupling, so its gap with that may be too wide."]}}